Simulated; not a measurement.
{"formula": "ErPdPb", "space_group": "P-62m", "property": "optical response and colour of a metal", "method": {"name": "r²SCAN", "program": "our DFT code", "known_error": "In our tests on 21 metals, its reflectance near 633 nm missed the measured one by 4 percentage points in the median, but by 19 to 28 in copper, TiN and AuAl₂, and in an earlier test by 38 in VN."}, "notes": ["The spectrum is that of independent particles, without local fields or spin–orbit coupling. The free electrons' damping isn't calculated, but taken as 0.1 eV. The transitions between bands are smeared by 0.1 eV, and their lifetimes, which would smooth peaks and dips, are left out.", "A reflectance is a flat surface's at normal incidence, and the colour is that of its mirror reflection in daylight. They and ε are means over polarisations. The film is free-standing and has that mean ε, and the sunlight is AM1.5G. The sphere is far smaller than the wavelength, and a value for a range is a mean over photon energy. The dip is the lowest clear local minimum from 390 to 750 nm, and its place is only rough.", "The 4f electrons of Er are held in the core, so every transition from or to them is missing.", "The lowest plasmon is taken as the first energy at which ε₁ rises through zero with an ε₂ under 2, or under 5 if that zero is sharp. The strongest peak of energy loss can lie far higher. Over 8 eV ε₁ often grazes zero, so the plasmon can be many eV wide, and another zero could have counted. Its energy hasn't been tested against measurement.", "The remaining notes are on the crystal's structure and ground state.", "Er is calculated as trivalent, with its 4f electrons held in the core, so their moment and levels are left out. Its PAW file is pslibrary's, regenerated with an added f projector that was set by agreement with VASP.", "The ground state's values with spin–orbit coupling are our DFT code's without it, plus the changes that VASP finds in r²SCAN, since our DFT code can't add it with our PAW files that hold 4f electrons in the core."], "caution": "The crystal's structure or ground state is in some doubt; see the notes after the results.", "values": {"unscreened_plasma_energy_of_free_electrons_eV": 3.22, "least_unscreened_plasma_energy_over_polarisations_eV": 1.78, "polarisation_of_plasmon_and_onset": "along c", "lowest_plasmon_eV": 13.34, "interband_onset_eV": null, "reflectance_percent": {"450 nm": 45, "550 nm": 49, "633 nm": 61, "650 nm": 62}, "permittivity_at_633_nm": {"ε1": -0.45, "ε2": 25}, "dip_in_reflectance": {"wavelength_nm": 470, "reflectance_percent": 43}, "interband_ε2": {"0.5 eV": 17, "0.75 eV": 27, "1 eV": 44, "1.25 eV": 30, "1.5 eV": 23, "2 eV": 23, "3 eV": 18, "5 eV": 8.3}, "plasmonic_quality_−ε1/ε2_at_633_nm": 0.02, "colour_CIELAB": {"L*": 77, "a*": 6, "b*": 7, "C*": 9}, "sunlight_absorbed_by_an_opaque_piece_percent": 43, "daylight_through_a_10_nm_film_percent": 26, "width_of_hyperbolic_range_eV": 0.13, "absorption_of_a_small_sphere_in_water_um2_per_um3": {"400 to 700 nm": 15, "700 to 1350 nm": 3.2}, "mean_interband_ε2_from_800_to_2500_nm": 30}, "structure": {"cell": {"a": 7.774, "c": 3.796}, "sites": [["Er", "3f", 0.3972, 0, 0], ["Pd", "1a", 0, 0, 0], ["Pd", "2d", "1/3", "2/3", 0.5], ["Pb", "3g", 0.73, 0, 0.5]], "relaxed_in": "r²SCAN", "starting_structure": "a calculated one from the Materials Project"}, "ground_state": {"method": "r²SCAN", "program": "our DFT code", "energy_above_hull_meV_per_atom": 0, "magnetic_order_without_4f_moments": "none"}, "notes_on_the_results": {"notes": ["The free electrons' plasma energy is 3.22 eV (1.8 across c and 5.0 along c). The plasmon is given for light polarised along c, where the crystal conducts best. That polarisation's ε₁ first rises through zero at 0.63 eV, but with an ε₂ of 29 that is too damped to count as a plasmon. The lowest zero that is sharp, or has little loss, is the plasmon at 13.34 eV.", "Up to 8 eV, the mean ε₂ of the transitions between bands has local peaks of 50 at 1.1 eV and 18 at 3.0 eV. For light polarised along c, the ε₂ of the transitions between bands is already over 1 at 0.3 eV, the lowest energy that is looked at, so no onset is given. A clear window, in which it stays under 1 just above the plasmon, is looked for only where the plasmon lies under 5 eV.", "At 633 nm, by axis, ε is 3.5 + 32i across c and −8.3 + 9.4i along c. Depending on the polarisation, it reflects 60% across c and 65% along c, a contrast of 5 points.", "Between 0.5 and 5 eV, a small sphere of it in water absorbs with its most prominent peak at 2.56 eV, where its cross-section for each volume is 18 μm² per μm³ and ε is −0.03 + 8.3i for the polarisation that absorbs most. By 5 eV that cross-section has risen further, to 65. The sphere's plasmon needs ε₁ near −3.5 and a small ε₂.", "From 0.42 eV to 0.55 eV the crystal is hyperbolic: ε₁ is negative for one polarisation and positive for another, and in both larger in size than ε₂. The loss matters least at 0.52 eV, where ε is 27 + 24i across c and −37 + 25i along c. Its lower end is set by the positive ε₁, and just beyond it ε is 23 + 23i across c. Its upper end is set by the negative ε₁, and just beyond it ε is −21 + 24i along c.", "The remaining notes are on the crystal's structure and ground state.", "Learned potentials relaxed some other structures of this formula and put them higher, and DFT didn't calculate them, so one may still be lower."]}, "run_times": {"this_property": ["Our DFT code, r²SCAN single point with independent-particle optics (9 atoms, 432 k-points, 87 empty bands): 20 min on 16 vCPUs (AMD EPYC)."]}}